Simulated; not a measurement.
{"formula": "Dy", "space_group": "P6_3/mmc", "property": "sound speeds, the Debye temperature, and rough estimates of the thermal conductivity", "method": {"name": "Christoffel's equation for sound, starting from the crystal as relaxed in vdW-DF-cx", "program": "VASP 6.6.1", "run_in": "vdW-DF-cx", "by_quantity": ["Debye temperature, longitudinal speed of sound, transverse speed of sound: vdW-DF-cx, from the elastic constants"], "in_general": "The elastic constants, from strained cells in the ground state's own method, give the speeds and the Debye temperature. Cahill's model gives the conductivity of a glass, and Slack's formula a rough one for the crystal, with no scattering calculated and the anharmonicity guessed from Poisson's ratio. In our test on 51 measured crystals, with r²SCAN's elastic constants, Slack's was typically off by a factor of 2.6, either way. The ground state's own program gives the stresses. Our own scripts fit the elastic constants to them, and apply the published formulas.", "caveats": ["Our PAW files hold the 4f electrons of Dy in the core, as those of a trivalent ion, so its 4f moments and levels are left out unless a method treats that shell by name."]}, "values": {"longitudinal_sound_speed_of_a_polycrystal_in_km/s": 2.94, "shear_sound_speed_of_a_polycrystal_in_km/s": 1.7, "Debye_mean_of_the_sound_speeds_in_km/s": 1.89, "highest_sound_speed_in_any_direction_in_km/s": 3.17, "lowest_sound_speed_in_any_direction_in_km/s": 1.66, "acoustic_impedance_of_a_polycrystal_in_MRayl": 26.4, "Debye_temperature_from_the_elastic_constants_in_K": 181, "least_lattice_thermal_conductivity_at_300_K_by_Cahill's_model_in_W/(m_K)": 0.36, "lattice_thermal_conductivity_at_300_K_by_Slack's_formula_in_W/(m_K)": null}, "structure": {"cell": {"a": 3.543, "c": 5.529}, "sites": [["Dy", "2c", "1/3", "2/3", 0.25]], "relaxed_in": "vdW-DF-cx", "starting_structure": "a measured one from the Crystallography Open Database"}, "notes_on_the_results": {"notes": ["Sound, from the elastic constants by VASP's vdW-DF-cx: in a polycrystal 2.94 km/s lengthwise and 1.70 in shear, from a bulk modulus of 42.9 GPa, a shear modulus of 26.1 GPa and a density of 8.98 g/cm³. Its acoustic impedance is 26.4 MRayl.", "The three waves' speeds in km/s are 2.88, 1.71 and 1.66 along a; 3.17, 1.66 and 1.66 along c. Over all directions they range from 1.66 to 3.17.", "Debye temperature: 181 K, from a mean speed of 1.89 km/s, which is over the single crystal's directions and weights the slowest waves most.", "Cahill's model gives 0.36 W/(m K) at 300 K for the conductivity that its lattice would have as a glass, which is roughly the least that it could have.", "In vdW-DF-cx it is a metal, whose electrons carry and scatter heat, so Slack's estimate is left out."]}, "run_times": {"this_calculation": ["The learned potential PET-OMat, finite-difference Hessian to precondition DFT's relaxation, 4 runs (2 atoms): 1 to 10 s each on 4 vCPUs (AMD EPYC), summing to 22 s.", "VASP, vdW-DF-cx relaxation in a fixed cell for the elastic constants, 4 runs (2 atoms, 7,935 k-points): from 60 s (1 step) to 5.3 min (3 steps) on 16 vCPUs, summing to 12 min.", "Together these used 3.4 vCPU-hours."]}}